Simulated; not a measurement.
{"material": "amorphous SiO₂/largely crystalline HfO₂ with an oxide layer of 75% Nb and 25% Ga", "family": "dipole layers between amorphous silica and largely crystalline hafnia", "design": {"dopant": "Ga", "codopant": "Nb", "share": 75}, "added_cations_1e14_per_cm2": {"Ga": 1.81, "Nb": 5.44}, "method": "Learned potentials made this structure. NEP89 quenched the two films, and PET-MAD relaxed them, and then, with every mass set to 25 u, melted the middle of the stack at 5000 K, held it at 3200 K for 4.5 ps, cooled it to 1400 K in 9 ps and then to 100 K, and relaxed it. r²SCAN at 500 eV (PAW, Γ point, dipole correction) then relaxed it for up to 12 steps, towards 0.12 eV/Å. Atoms tagged 0 stayed where the potentials put them, and those tagged 2 moved as one body. The undoped stacks' and crystalline oxides' values were calculated beforehand in the DFT code, with the same PAW files. A threshold shift is the vacuum step of a blank, which is the same stack with a layer of HfO₂, less this stack's.", "check_against_measurements": "This method missed its check: for six elements, differences between mean shifts were 0.32 V off, where 0.25 was allowed and predicting no change gives 0.44. That supports a large change's direction, and not its size. The other quantities are unchecked. No measured shift was compared for Ga. No measured shift was compared for Nb.", "limits": "There is no silicon channel, gate metal or fixed charge, and the layer was put at the interface by hand. The potentials have no explicit long-range electrostatics. PET-MAD's energies favour large dipoles more than r²SCAN's do, so it probably exaggerates differences between layers. The slab's free faces can set its gap. The melt's height is fixed by an assumed volume for each oxide, which the added thickness mostly repeats.", "note": "This is one small glass. Its step scatters from glass to glass by 0.6 to 1.2 V, depending on the layer, so only the mean of many is a prediction. A state's shares are as the DFT code divides it among the atoms, and another division would give other shares.", "zero_of_the_shifts": "The blank only adds HfO₂ to HfO₂, which should shift nothing, yet its vacuum step lies 0.26 ± 0.05 V from that of the stack with no layer, for an unknown cause. So the zero of these shifts is unsure by about that much, and those from the blank were mostly more negative than the measured ones. This layer's mean shift is negative from the blank and positive from the stack with no layer, so the calculation doesn't show which way it moves a threshold.", "threshold_shift_of_all_cells_V": {"mean": -0.053, "standard_error": 0.064, "cells": 125, "mean_from_the_stack_with_no_layer": 0.201}, "r2SCAN": {"vacuum_step_hafnia_less_silica_eV": -1.694, "slab_gap_eV": 3.698, "highest_filled_state_shares": {"O": 0.96, "Si": 0.02, "Hf": 0.01, "Nb": 0.01, "Ga": 0.01}, "lowest_empty_state_shares": {"O": 0.31, "Si": 0.01, "Hf": 0.08, "Nb": 0.6, "Ga": 0.0}, "threshold_shift_V": -0.212, "largest_force_left_eV_per_angstrom": 0.07, "dopants": {"Ga": {"effective_coordination_number": 3.69, "oxygen_bond_angstrom": 1.846, "share_of_its_oxygens_on_Si": 0.12, "share_of_its_oxygens_on_Hf": 0.25}, "Nb": {"effective_coordination_number": 4.27, "oxygen_bond_angstrom": 1.895, "share_of_its_oxygens_on_Si": 0.27, "share_of_its_oxygens_on_Hf": 0.27}}, "Si_O_Si_bridges": 43, "oxygens_on_one_Si": 10, "O_O_bonds": 0}, "structure_from_the_learned_potentials": {"cell_angstrom": [10.5, 10.5, 30.0], "elements": "O O O O O Si O Si O O O O Si O Si O Si O Si O O O O Si O Si Si Si O Si O O O Si O Si Si O Si Si O O Si O O Si O Si O O O O O O O Si Si O O O O Si O O O O O O Si O O Si O Hf O O O O Hf Hf O O Hf O O Hf O O Hf O Hf O O O O O Hf O Hf O O O O O O O Hf O O O Hf Hf Hf O O Hf O Hf Hf O O O Hf Hf Hf O O O O O O Hf Hf Hf O O Hf O O O O O O Hf O O Nb O O O O Ga Ga O Nb O O Nb O Nb O Nb O O O O O O Nb O", "tags": "00010111010101100110000000010110111000000010110111001100010111111011110112222121121122112121222212112222122121122112121222111122211211121111121211111111111111111111111111", "positions_angstrom": [[1.98, 3.914, 8.16], [7.871, 2.614, 8.278], [5.545, 5.747, 6.782], [5.224, 8.055, 10.619], [4.013, 0.08, 6.202], [1.884, 8.836, 12.088], [3.42, 3.072, 10.705], [1.85, 0.797, 20.015], [9.98, 6.447, 5.4], [0.703, 9.968, 12.385], [4.756, 4.007, 8.55], [5.502, 1.622, 9.657], [0.583, 4.335, 8.89], [6.92, 9.9, 10.066], [5.097, 6.842, 11.678], [0.914, 9.46, 9.14], [7.845, 2.907, 6.663], [0.455, 0.378, 19.269], [2.006, 0.0, 9.728], [8.814, 4.104, 6.142], [8.344, 1.584, 5.828], [6.611, 7.559, 8.459], [1.002, 4.284, 5.746], [5.262, 9.753, 6.818], [1.362, 9.98, 6.626], [8.335, 0.04, 6.35], [10.143, 5.045, 6.241], [5.3, 1.499, 13.31], [5.351, 8.254, 6.194], [7.159, 4.54, 11.473], [5.466, 3.535, 16.68], [2.798, 0.661, 8.454], [10.307, 2.855, 18.812], [6.711, 0.936, 10.545], [2.614, 8.653, 13.481], [9.176, 7.733, 6.039], [5.084, 4.227, 6.98], [10.095, 8.07, 7.335], [2.203, 3.553, 6.572], [0.196, 9.522, 7.691], [6.27, 3.27, 6.412], [4.989, 9.603, 8.405], [2.996, 3.118, 12.285], [9.394, 0.018, 7.605], [8.181, 1.633, 10.478], [4.852, 3.106, 9.897], [2.123, 1.965, 6.267], [2.169, 5.822, 11.297], [6.297, 1.155, 12.099], [6.53, 6.022, 11.628], [6.756, 10.362, 6.689], [8.835, 9.25, 5.421], [3.781, 5.994, 11.075], [1.998, 1.948, 12.752], [10.26, 2.956, 9.062], [2.582, 0.539, 6.854], [6.294, 7.138, 6.912], [2.746, 9.578, 10.867], [7.734, 7.048, 6.231], [7.749, 3.842, 12.828], [8.355, 4.3, 10.355], [0.776, 1.084, 12.066], [8.575, 0.828, 17.134], [2.225, 4.639, 12.566], [1.187, 1.167, 10.489], [10.331, 5.324, 7.843], [5.889, 3.727, 10.944], [1.158, 5.13, 10.215], [8.715, 2.879, 9.606], [8.915, 6.684, 17.089], [3.7, 4.014, 6.164], [5.961, 8.755, 9.398], [10.38, 3.96, 14.169], [1.821, 7.357, 23.072], [5.319, 0.674, 24.6], [0.071, 0.987, 22.773], [5.318, 3.481, 24.538], [3.637, 7.726, 18.987], [8.822, 2.107, 23.067], [5.157, 1.266, 19.126], [5.298, 4.972, 20.532], [1.819, 0.674, 24.595], [3.64, 3.881, 20.447], [2.803, 1.836, 16.55], [5.323, 8.734, 24.546], [5.322, 7.358, 23.076], [3.381, 9.563, 15.811], [1.808, 7.647, 20.867], [3.572, 10.022, 24.171], [3.229, 0.274, 19.288], [0.073, 10.024, 24.169], [4.842, 7.422, 13.139], [3.571, 0.988, 22.78], [8.822, 5.922, 24.597], [5.316, 5.92, 24.599], [7.075, 8.766, 22.594], [9.044, 1.419, 19.075], [0.071, 6.24, 22.778], [3.469, 3.605, 16.938], [5.328, 7.664, 20.939], [1.82, 5.92, 24.593], [3.571, 6.241, 22.777], [1.817, 3.481, 24.532], [7.07, 6.242, 22.784], [0.438, 6.7, 14.774], [3.564, 3.51, 22.582], [0.068, 4.77, 24.162], [1.815, 10.09, 21.113], [0.071, 8.761, 22.591], [1.903, 4.878, 20.635], [0.032, 3.927, 20.438], [3.567, 4.771, 24.164], [5.32, 2.106, 23.071], [5.771, 6.568, 17.006], [7.075, 7.791, 18.953], [7.072, 10.024, 24.176], [5.331, 2.397, 20.914], [1.82, 2.106, 23.064], [7.076, 8.931, 20.536], [1.824, 8.732, 24.541], [8.82, 3.482, 24.536], [0.066, 3.512, 22.579], [1.87, 6.449, 19.155], [5.381, 6.44, 18.952], [0.006, 9.084, 20.468], [5.468, 10.13, 20.273], [7.069, 3.515, 22.585], [7.071, 0.992, 22.786], [8.823, 8.733, 24.549], [4.355, 2.819, 13.128], [5.999, 8.678, 15.211], [7.069, 4.772, 24.168], [7.084, 3.81, 20.421], [3.624, 8.983, 20.501], [8.847, 7.679, 20.939], [8.826, 0.675, 24.597], [8.798, 6.424, 19.201], [1.856, 2.242, 20.783], [0.514, 0.955, 15.146], [8.554, 0.868, 14.302], [8.808, 2.386, 20.918], [3.58, 8.764, 22.59], [10.493, 7.962, 18.878], [8.822, 7.36, 23.077], [8.789, 4.948, 20.753], [7.352, 6.168, 14.658], [6.688, 2.199, 16.404], [3.804, 2.718, 18.842], [9.953, 1.909, 12.428], [8.668, 10.16, 20.167], [1.508, 7.274, 11.643], [1.263, 5.091, 14.487], [2.028, 0.294, 15.98], [7.097, 2.355, 18.884], [4.354, 8.986, 14.337], [1.547, 6.737, 17.173], [7.146, 5.218, 18.916], [8.996, 2.839, 13.858], [0.631, 9.388, 16.445], [0.092, 7.526, 16.416], [8.82, 8.696, 15.581], [7.186, 7.271, 15.939], [6.07, 1.73, 14.704], [5.816, 0.773, 17.322], [3.496, 5.171, 18.583], [4.459, 0.129, 13.451], [0.074, 5.447, 19.062], [2.598, 4.596, 15.522], [9.442, 10.497, 15.648], [8.233, 3.065, 15.644]]}, "structure_after_r2SCAN": {"cell_angstrom": [10.5, 10.5, 30.0], "elements": "O O O O O Si O Si O O O O Si O Si O Si O Si O O O O Si O Si Si Si O Si O O O Si O Si Si O Si Si O O Si O O Si O Si O O O O O O O Si Si O O O O Si O O O O O O Si O O Si O Hf O O O O Hf Hf O O Hf O O Hf O O Hf O Hf O O O O O Hf O Hf O O O O O O O Hf O O O Hf Hf Hf O O Hf O Hf Hf O O O Hf Hf Hf O O O O O O Hf Hf Hf O O Hf O O O O O O Hf O O Nb O O O O Ga Ga O Nb O O Nb O Nb O Nb O O O O O O Nb O", "tags": "00010111010101100110000000010110111000000010110111001100010111111011110112222121121122112121222212112222122121122112121222111122211211121111121211111111111111111111111111", "positions_angstrom": [[1.98, 3.914, 8.16], [7.871, 2.614, 8.278], [5.545, 5.747, 6.782], [5.255, 8.051, 10.646], [4.013, 0.08, 6.202], [1.989, 8.832, 12.064], [3.472, 2.992, 10.685], [2.182, 0.398, 19.875], [9.98, 6.447, 5.4], [0.742, 9.897, 12.319], [4.756, 4.007, 8.55], [5.55, 1.604, 9.576], [0.583, 4.335, 8.89], [6.972, 9.872, 9.998], [5.129, 6.765, 11.622], [0.914, 9.46, 9.14], [7.845, 2.907, 6.663], [0.777, -0.01, 19.148], [2.015, -0.007, 9.716], [8.814, 4.104, 6.142], [8.344, 1.584, 5.828], [6.611, 7.559, 8.459], [1.002, 4.284, 5.746], [5.262, 9.753, 6.818], [1.362, 9.98, 6.626], [8.335, 0.04, 6.35], [10.143, 5.045, 6.241], [5.412, 1.433, 13.314], [5.351, 8.254, 6.194], [7.196, 4.498, 11.456], [5.673, 3.269, 16.639], [2.798, 0.661, 8.454], [10.669, 2.465, 18.668], [6.734, 0.899, 10.481], [2.771, 8.79, 13.437], [9.176, 7.733, 6.039], [5.084, 4.227, 6.98], [10.095, 8.07, 7.335], [2.203, 3.553, 6.572], [0.196, 9.522, 7.691], [6.27, 3.27, 6.412], [4.989, 9.603, 8.405], [3.073, 3.025, 12.263], [9.394, 0.018, 7.605], [8.191, 1.623, 10.473], [4.895, 3.072, 9.87], [2.123, 1.965, 6.267], [2.237, 5.776, 11.276], [6.248, 1.011, 12.014], [6.573, 5.983, 11.571], [6.756, 10.362, 6.689], [8.835, 9.25, 5.421], [3.838, 5.918, 10.981], [2.048, 1.885, 12.731], [10.26, 2.956, 9.062], [2.582, 0.539, 6.854], [6.294, 7.138, 6.912], [2.806, 9.578, 10.818], [7.734, 7.048, 6.231], [7.787, 3.776, 12.796], [8.383, 4.293, 10.335], [0.819, 1.026, 12.058], [8.946, 0.509, 17.014], [2.329, 4.567, 12.536], [1.201, 1.156, 10.48], [10.331, 5.324, 7.843], [5.928, 3.671, 10.936], [1.172, 5.113, 10.228], [8.724, 2.867, 9.6], [9.196, 6.404, 16.926], [3.7, 4.014, 6.164], [5.964, 8.746, 9.393], [10.452, 3.864, 14.083], [2.152, 6.969, 22.9], [5.649, 0.286, 24.428], [0.401, 0.6, 22.601], [5.648, 3.093, 24.366], [3.971, 7.325, 18.828], [9.152, 1.719, 22.895], [5.463, 0.891, 18.932], [5.613, 4.586, 20.344], [2.149, 0.286, 24.423], [3.955, 3.489, 20.284], [3.076, 1.417, 16.408], [5.653, 8.346, 24.374], [5.653, 6.97, 22.904], [3.606, 9.063, 15.889], [2.119, 7.266, 20.679], [3.902, 9.635, 23.999], [3.552, -0.126, 19.135], [0.403, 9.637, 23.997], [4.822, 7.224, 13.122], [3.901, 0.601, 22.608], [9.152, 5.534, 24.425], [5.647, 5.533, 24.427], [7.406, 8.378, 22.422], [9.385, 1.038, 18.925], [0.401, 5.853, 22.605], [3.666, 3.214, 16.806], [5.66, 7.289, 20.775], [2.15, 5.533, 24.421], [3.901, 5.853, 22.605], [2.148, 3.093, 24.36], [7.401, 5.854, 22.612], [0.739, 6.526, 14.686], [3.895, 3.123, 22.41], [0.399, 4.382, 23.99], [2.153, 9.696, 20.975], [0.401, 8.373, 22.419], [2.22, 4.491, 20.48], [0.344, 3.56, 20.276], [3.898, 4.383, 23.991], [5.65, 1.719, 22.898], [6.099, 6.268, 16.821], [7.398, 7.414, 18.792], [7.403, 9.636, 24.003], [5.652, 2.004, 20.73], [2.15, 1.718, 22.892], [7.406, 8.555, 20.37], [2.155, 8.344, 24.369], [9.15, 3.095, 24.364], [0.396, 3.124, 22.407], [2.202, 6.054, 18.983], [5.715, 6.06, 18.749], [0.33, 8.699, 20.305], [5.805, 9.738, 20.034], [7.4, 3.127, 22.412], [7.402, 0.604, 22.614], [9.153, 8.345, 24.377], [4.415, 2.714, 13.123], [6.278, 8.462, 15.058], [7.4, 4.384, 23.996], [7.396, 3.438, 20.246], [3.962, 8.591, 20.326], [9.176, 7.297, 20.77], [9.156, 0.287, 24.425], [9.109, 6.048, 19.022], [2.196, 1.839, 20.642], [0.83, 0.561, 14.933], [8.732, 0.772, 14.293], [9.126, 2.021, 20.75], [3.91, 8.377, 22.418], [10.762, 7.601, 18.694], [9.153, 6.972, 22.905], [9.094, 4.579, 20.577], [7.643, 6.012, 14.435], [6.965, 2.009, 16.318], [4.069, 2.309, 18.69], [9.985, 1.838, 12.408], [8.991, 9.784, 20.015], [1.656, 7.246, 11.672], [1.442, 4.869, 14.411], [2.284, -0.123, 15.879], [7.409, 2.004, 18.705], [4.556, 8.796, 14.337], [1.859, 6.416, 17.032], [7.465, 4.832, 18.726], [9.04, 2.775, 13.822], [0.872, 9.134, 16.446], [0.387, 7.28, 16.368], [9.111, 8.444, 15.419], [7.478, 7.061, 15.756], [6.397, 1.828, 14.525], [6.119, 0.49, 17.093], [3.784, 4.77, 18.414], [4.659, 0.082, 13.75], [0.39, 5.072, 18.89], [2.717, 4.185, 15.425], [9.713, 10.249, 15.451], [8.523, 2.924, 15.708]]}, "run_times": ["melt and quench of 2 cells with the learned potential PET-MAD, 64 runs (170 atoms): 2,083 to 6,668 s each on 4 vCPUs (AMD EPYC, Intel Xeon).", "r²SCAN relaxation, 128 runs (170 atoms): 102 to 1,479 s each on 16 vCPUs (AMD EPYC, Intel Xeon).", "HSE06 single point, 4 runs (170 atoms): 487 to 857 s each on 16 vCPUs (AMD EPYC, Intel Xeon)."]}